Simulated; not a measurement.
{"formula": "Rb6MgBr8", "space_group": "Fm-3m", "property": "relaxed structure and formation energy", "method": {"name": "r²SCAN+rVV10", "program": "dft"}, "notes": ["A learned potential took the relaxation's first steps, and DFT finished it. No distortion of lower symmetry was looked for, except any that an order of spins or orbitals brings, so the crystal may be unstable against one.", "The hull is built from a list of measured and predicted phases of these elements, in the same method. Most of those were relaxed by a learned potential and then loosely by DFT, which in a few left the potential's cell as it was.", "A label such as Br1 counts that element's sites, in the structure's order.", "The formation energy is relative to bcc Rb, hcp Mg and solid Br₂.", "Our list of phases has no other structure of this formula, so none was compared.", "The gap of a halide in r²SCAN+rVV10 is typically 25 to 35% too narrow, by our tests."], "structure": {"cell": {"a": 13.46}, "sites": [["Rb", "24d", 0, 0.25, 0.25], ["Mg", "4a", 0, 0, 0], ["Br", "8c", 0.25, 0.25, 0.25], ["Br", "24e", 0.2033, 0, 0]], "relaxed_in": "r²SCAN+rVV10", "before_relaxation": {"source": "a calculated one, made by putting other elements into a structure from the Materials Project or the Crystallography Open Database and relaxing it with the learned potential PET-OMat", "space_group": "Fm-3m", "cell": {"a": 13.762}, "sites": [["Rb", "24d", 0, 0.25, 0.25], ["Mg", "4a", 0, 0, 0], ["Br", "8c", 0.25, 0.25, 0.25], ["Br", "24e", 0.2014, 0, 0]]}}, "values": {"formation_energy_eV_per_atom": -1.908, "energy_above_hull_meV_per_atom": 37, "cohesive_energy_eV_per_atom": 3.15, "band_gap_eV": 4.51, "gap_is_direct": false, "least_direct_gap_eV": 4.59, "density_g_per_cm3": 3.2, "volume_Å3_per_atom": 40.65, "magnetic_order": "none", "dimensions_of_bonding": 3, "is_polar": false, "nearest_neighbours_Å": {"Mg–Br": 2.74, "Rb–Br": 3.37}, "neighbours": {"Rb": "6 Br (2 at 3.37 and 4 at 3.42 Å) [RbBr₆ octahedron, angles 69 to 111°]", "Mg": "6 Br at 2.74 Å [MgBr₆ octahedron]", "Br1": "6 Rb at 3.37 Å", "Br2": "1 Mg at 2.74 Å and 4 Rb at 3.42 Å"}, "lowest_mixture_of_other_formulas": [{"formula": "Rb4MgBr6", "space_group": "R-3c", "share_of_atoms": 0.733, "formation_energy_eV_per_atom": -1.931, "structure_is_from": "Alexandria"}, {"formula": "RbBr", "space_group": "Pm-3m", "share_of_atoms": 0.267, "formation_energy_eV_per_atom": -1.985, "structure_is_from": "the Materials Project"}], "energy_above_that_mixture_meV_per_atom": 37}, "notes_on_the_results": {"notes": ["The RbBr in the mixture lies 3 meV per atom below its usual form, which is in space group Fm-3m (COD 9009737).", "The relaxed crystal is itself among the listed phases, one built by analogy.", "No moments survive from a start with parallel spins.", "The band gap is indirect, from X to Γ. The least direct gap lies at Γ."], "on_the_method": {"known_error": "On compounds with a large volume per atom in our tests, it missed measured formation enthalpies by 0.06 eV per atom and volumes by 1.7% on average. Its competing phases and elements may have used any of our builds. Put on one zero, their energies agreed within 0.13 meV per atom in nine of ten, but about one magnetic run in fifty ended in another state."}}, "run_times": {"relaxation_and_ground_state": ["The learned potential PET-MAD, first guess at the structure, which DFT may not use (15 atoms): 16 s on 4 vCPUs (AMD EPYC).", "r²SCAN+rVV10 single point (15 atoms, 16 k-points, spin-polarised): 14 s on 4 vCPUs (Intel Xeon).", "r²SCAN+rVV10 relaxation (15 atoms, 16 k-points, 5 steps): 18 s on 4 vCPUs (Intel Xeon).", "r²SCAN+rVV10 relaxation (15 atoms, 4×4×4 k-mesh, 2 steps): 6 s on 16 vCPUs (Intel Xeon).", "r²SCAN+rVV10 single point with band energies (15 atoms, 16 k-points, bands at 22 k-points): 6 s on 16 vCPUs (Intel Xeon).", "r²SCAN+rVV10 single point with band energies, 2 runs (15 atoms, 16 k-points): 11 s (bands at 6 k-points) and 15 s (bands at 11 k-points) on 4 vCPUs (Intel Xeon).", "Together these used 8.1 vCPU-minutes."]}}